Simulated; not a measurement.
{"formula": "C9H12CuN4O6", "space_group": "P-1", "property": "band gap", "method": {"name": "HSE06, without phonons or spin–orbit coupling", "program": "dft", "known_error": "In our tests on nine magnetic oxides of copper, HSE06's gap was always wider than the measured one, by 1.4 eV on average."}, "notes": ["The least direct gap is taken within one spin.", "Excitations within a partly filled d shell can absorb light far below this gap.", "Coordinates of k are in the reciprocal axes of the conventional cell.", "The remaining notes are on the crystal's structure and ground state.", "r²SCAN binds monovalent Cu in oxides too weakly against divalent Cu and the metal, by about 0.1 eV for each Cu atom in our test against measurement. So it makes Cu₂O unstable against CuO and Cu, though the real one is stable.", "r²SCAN+rVV10 can choose the wrong magnetic order, or give one to a crystal that really has none."], "caution": "The crystal's structure or ground state is in some doubt; see the notes after the results.", "values": {"band_gap_eV": 4.02, "gap_type": "between opposite spins", "valence_top_at": "zone-boundary point k = (0, 0.5, −0.5)", "conduction_bottom_at": "zone-boundary point k = (0, 0.5, 0)", "least_direct_gap_eV": 4.04, "least_direct_gap_at": "zone-boundary point k = (0, 0.5, −0.5)", "sizes_of_the_largest_moments_within_atomic_spheres_μB": {"Cu": 0.75}}, "structure": {"cell": {"a": 7.769, "b": 9.419, "c": 9.493, "alpha": 116, "beta": 100.87, "gamma": 96.16}, "sites": [["Cu", "2i", 0.1269, 0.2797, 0.0461], ["C", "2i", -0.0168, 0.5143, 0.3079], ["C", "2i", 0.0418, 0.6637, 0.439], ["C", "2i", 0.0708, 0.9389, 0.2626], ["C", "2i", 0.194, 0.8248, 0.1864], ["C", "2i", 0.2737, 0.5707, 0.3579], ["C", "2i", 0.3438, 0.8488, 0.5944], ["C", "2i", 0.3733, 0.8207, 0.8495], ["C", "2i", 0.3947, 0.2042, 0.2556], ["C", "2i", 0.5038, 0.7838, 0.9377], ["O", "2i", 0.0821, 0.0867, 0.8327], ["O", "2i", 0.1216, 0.7133, 0.0405], ["O", "2i", 0.1266, 0.0461, 0.4049], ["O", "2i", 0.2768, 0.4449, 0.9813], ["O", "2i", 0.3488, 0.8469, 0.265], ["O", "2i", 0.3632, 0.2898, 0.6902], ["N", "2i", 0.1289, 0.4573, 0.2584], ["N", "2i", 0.2255, 0.6979, 0.4687], ["N", "2i", 0.3522, 0.2306, 0.1289], ["N", "2i", 0.44, 0.8284, 0.7281], ["H", "2i", 0.026, 0.2488, 0.4886], ["H", "2i", 0.1519, 0.5549, 0.7535], ["H", "2i", 0.2237, 0.5367, 0.9908], ["H", "2i", 0.2438, 0.8463, 0.8632], ["H", "2i", 0.2616, 0.9374, 0.6384], ["H", "2i", 0.3005, 0.3955, 0.8739], ["H", "2i", 0.2818, 0.1934, 0.6003], ["H", "2i", 0.313, 0.2071, 0.3366], ["H", "2i", 0.4098, 0.5685, 0.3484], ["H", "2i", 0.4408, 0.8909, 0.5446], ["H", "2i", 0.4698, 0.2532, 0.7218], ["H", "2i", 0.5044, 0.7682, 0.0435]], "relaxed_in": "r²SCAN+rVV10", "starting_structure": "a measured one from the Crystallography Open Database"}, "ground_state": {"method": "r²SCAN+rVV10", "program": "dft", "energy_above_hull_meV_per_atom": 192, "band_gap_eV": 1.91, "magnetic_order": "ferromagnetic", "kind_of_order_is_decided_in_this_method": false}, "notes_on_the_results": {"notes": ["The valence top is in the majority spin, and the conduction bottom in the other.", "The remaining notes are on the crystal's structure and ground state.", "Its volume ends 8% smaller than in the measured structure from which it began. The calculation leaves out thermal and zero-point expansion.", "The magnetic order is undecided, since the lowest states are too close to rank with confidence."]}, "run_times": {"this_property": ["HSE06 single point with band energies (64 atoms, 12 k-points, bands at 6 k-points, spin-polarised): 2.2 min on 32 vCPUs (Intel Xeon)."]}}